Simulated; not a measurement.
{"formula": "Y2Rh3PtIn2", "space_group": "P3m1", "property": "optical response and colour of a metal", "method": {"name": "r²SCAN", "program": "dft", "known_error": "In our tests on 21 metals, its reflectance near 633 nm missed the measured one by 4 percentage points in the median, but by 19 to 28 in copper, TiN and AuAl₂, and in an earlier test by 38 in VN."}, "notes": ["The spectrum is that of independent particles, without local fields or spin–orbit coupling. The free electrons' damping isn't calculated, but taken as 0.1 eV. The transitions between bands are smeared by 0.1 eV, and their lifetimes, which would smooth peaks and dips, are left out.", "A reflectance is a flat surface's at normal incidence, and the colour is that of its mirror reflection in daylight. They and ε are means over polarisations. The film is free-standing and has that mean ε, and the sunlight is AM1.5G. The sphere is far smaller than the wavelength, and a value for a range is a mean over photon energy.", "The lowest plasmon is taken as the first energy at which ε₁ rises through zero with an ε₂ under 2, or under 5 if that zero is sharp. The strongest peak of energy loss can lie far higher. Over 8 eV ε₁ often grazes zero, so the plasmon can be many eV wide, and another zero could have counted. Its energy hasn't been tested against measurement."], "values": {"unscreened_plasma_energy_of_free_electrons_eV": 3.78, "least_unscreened_plasma_energy_over_polarisations_eV": 3.07, "polarisation_of_plasmon_and_onset": "across c", "lowest_plasmon_eV": 12.07, "interband_onset_eV": null, "reflectance_percent": {"450 nm": 51, "550 nm": 57, "633 nm": 59, "650 nm": 59}, "permittivity_at_633_nm": {"ε1": -5.9, "ε2": 20}, "interband_ε2": {"0.5 eV": 76, "0.75 eV": 53, "1 eV": 34, "1.25 eV": 34, "1.5 eV": 28, "2 eV": 19, "3 eV": 11, "5 eV": 6.9}, "plasmonic_quality_−ε1/ε2_at_633_nm": 0.3, "colour_CIELAB": {"L*": 80, "a*": 0, "b*": 5, "C*": 5}, "sunlight_absorbed_by_an_opaque_piece_percent": 39, "daylight_through_a_10_nm_film_percent": 27, "width_of_hyperbolic_range_eV": 0.0, "absorption_of_a_small_sphere_in_water_um2_per_um3": {"400 to 700 nm": 19, "700 to 1350 nm": 5.2}, "mean_interband_ε2_from_800_to_2500_nm": 42}, "structure": {"cell": {"a": 4.508, "c": 8.882}, "sites": [["Y", "1a", 0, 0, 0], ["Y", "1b", "1/3", "2/3", 0.4949], ["Rh", "1a", 0, 0, 0.3352], ["Rh", "1a", 0, 0, 0.659], ["Rh", "1b", "1/3", "2/3", 0.1622], ["Pt", "1b", "1/3", "2/3", 0.838], ["In", "1c", "2/3", "1/3", 0.248], ["In", "1c", "2/3", "1/3", 0.7404]], "relaxed_in": "r²SCAN", "starting_structure": "a calculated one from the Open Quantum Materials Database"}, "ground_state": {"method": "r²SCAN", "program": "dft", "energy_above_hull_meV_per_atom": 100, "magnetic_order": "none"}, "notes_on_the_results": {"notes": ["The free electrons' plasma energy is 3.78 eV (4.1 across c and 3.1 along c). The plasmon is given for light polarised across c, where the crystal conducts best. That polarisation's ε₁ first rises through zero at 3.95 eV, but with an ε₂ of 6.8 that is too damped to count as a plasmon. The lowest zero that is sharp, or has little loss, is the plasmon at 12.07 eV.", "Up to 8 eV, the mean ε₂ of the transitions between bands has a local peak of 10 at 4.5 eV. For light polarised across c, the ε₂ of the transitions between bands is already over 1 at 0.3 eV, the lowest energy that is looked at, so no onset is given. A clear window, in which it stays under 1 just above the plasmon, is looked for only where the plasmon lies under 5 eV.", "At 633 nm, by axis, ε is −9.0 + 22i across c and 0.26 + 15i along c. Depending on the polarisation, it reflects 64% across c and 49% along c, a contrast of 15 points.", "Between 0.5 and 5 eV, a small sphere of it in water absorbs with its most prominent peak at 3.48 eV, where its cross-section for each volume is 47 μm² per μm³ and ε is −2.7 + 7.6i for the polarisation that absorbs most. By 5 eV that cross-section has risen further, to 71. The sphere's plasmon needs ε₁ near −3.5 and a small ε₂.", "From 1.82 eV to 2.51 eV, ε₁ is negative for one polarisation and positive for another, and that is the widest of several such stretches. But to count as hyperbolic it has to be larger in size than ε₂ in both, and no such range is 0.05 eV wide. Within that stretch it comes nearest at 2.32 eV, where ε is −7.6 + 14i across c and 1.6 + 14i along c."]}, "run_times": {"this_property": ["r²SCAN single point with independent-particle optics (8 atoms, 450 k-points, 136 bands, k·p interpolation between the k-points): 2.3 min on 4 vCPUs (Intel Xeon)."]}}